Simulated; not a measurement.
{"formula": "Cu2FeSn3S8", "space_group": "R-3m", "property": "magnetic ground state among collinear orders", "method": {"name": "r²SCAN", "program": "dft", "known_error": "On metals of V to Ni other than oxides and halides in our tests, it told rightly whether a magnet has a net moment or is an antiferromagnet in 82 of 96, made strong magnets' net moments 14% too large on average, and gave moments to 13 of 22 that have no magnetic order. Its competing phases and elements may have used one too. Put on one zero, their energies agreed within 0.13 meV per atom in nine of ten, but about one magnetic run in fifty ended in another state."}, "notes": ["The moments are spins alone, and a site's is that within a sphere whose radius is about 0.4 of its atom's shortest bond.", "A label such as S2 counts that element's sites, in the structure's order.", "The values with spin–orbit coupling rest on a further run, with no atom moved and the spins started along c. All the others leave it out.", "r²SCAN can give a metal moments that are too large, or that the real one lacks, and can choose the wrong order."], "caution": "Some of these results are doubtful; see the notes after them.", "values": {"magnetic_order": "antiferromagnetic", "kind_of_order_is_decided_in_this_method": true, "net_moment_μB_per_formula_unit": 0.0, "site_moments_μB": {"Fe": [3.47, -3.47], "S2": [0.04, -0.04]}, "with_spin_orbit": {"sizes_of_spin_moments_μB": {"Fe": {"from": 3.45, "to": 3.57}}}, "without_it_on_the_same_k_points": {"sizes_of_spin_moments_μB": {"Fe": 3.48}}, "list_of_orders": [{"order": "the ground state's order (spins opposed in 1/3 of the Fe–Fe pairs at 7.32 Å and 2/3 at 7.37 Å)", "energy_meV_per_magnetic_atom": -100}, {"order": "spins opposed in 2/3 of the Fe–Fe pairs at 7.32 Å and 2/3 at 7.37 Å", "energy_meV_per_magnetic_atom": -89}, {"order": "parallel spins", "energy_meV_per_magnetic_atom": 0}, {"order": "spins opposed in all of the Fe–Fe pairs at 7.32 Å and none at 7.37 Å", "energy_meV_per_magnetic_atom": 74}]}, "structure": {"cell": {"a": 7.367, "c": 17.865}, "sites": [["Cu", "6c", 0, 0, 0.3855], ["Fe", "3a", 0, 0, 0], ["Sn", "9d", 0.5, 0, 0.5], ["S", "6c", 0, 0, 0.2515], ["S", "18h", 0.1584, 0.8416, 0.0823]], "relaxed_in": "r²SCAN", "starting_structure": "a calculated one from the Materials Project"}, "ground_state": {"method": "r²SCAN", "program": "dft", "energy_above_hull_meV_per_atom": 6}, "notes_on_the_results": {"notes": ["By their coarse meshes of k-points, the list's energies can be several meV off.", "Spins are opposed in 1/3 of the Fe–Fe pairs at 7.32 Å and in 2/3 at 7.37 Å. The spins form alternating (101) layers, 6.0 Å apart. With its spins parallel, the net moment is 4.00 μB per formula unit, which counts the spin outside the spheres too.", "This is the lowest state found from nine collinear starts. The list's distances and energies, per Fe, are from rougher runs with fewer k-points, on one structure close to the final one. With the two compared states relaxed and with the full k-points, this state lies 92 meV per Fe below parallel spins.", "By our own fit to the orders' energies, the couplings compete. So a non-collinear order, which this search leaves out, may be lower on the undistorted crystal, although this order's distortion can make up for that.", "In its magnetic order, a distortion shifts atoms by up to 0.02 Å, which is averaged out in the structure that is given. Before that averaging, Fe has 6 S (2 at 2.48 and 4 at 2.51 Å).", "The ground state's bands, in r²SCAN, touch or overlap only slightly, and that functional can close a real gap.", "Spin–orbit coupling takes the ground state's density of states at the Fermi level from 0.04 to 0.14 per eV per atom."]}}